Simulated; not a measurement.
{"formula": "Na3Ag3MnCl8", "space_group": "R-3m", "property": "magnetocrystalline anisotropy and orbital moments", "method": {"name": "r²SCAN with spin–orbit coupling, in the projected form, by second variation", "program": "dft", "known_error": "On insulators with first-row d³ or high-spin d⁵ ions in our tests, it missed the measured anisotropy by up to 0.35 meV per magnetic atom. On eight of those in the DFT code, second variation missed by up to 0.13 meV, which was half of that crystal's measured value, and gave the wrong sign for one with a tiny anisotropy. r²SCAN has no unique form for spins that can tilt. On 60 random magnets with small cells, in the DFT code but with older PAW data and coarser k-meshes, the spin–orbit part in its multicollinear form, which we trust less, differed from the projected form's by a median of 21%, and had the other sign for 6. In the projected form, second variation came within 10% of self-consistent runs for 56 of the 58 of those that had both."}, "notes": ["These values belong to the calculated collinear order, which may well not be the real one, and another order would have others.", "Spin–orbit coupling is added to the collinear state by second variation. In r²SCAN the spin moments within atomic spheres are Mn ±4.48 μB. This calculation leaves out the U, so its moments and gap differ from the ground state's. Without spin–orbit coupling, and on a rough k-mesh, the gap is about 3.2 eV.", "The anisotropy is for 0 K, and includes the dipolar energy. We haven't tested the orbital moments against measurements.", "The remaining notes are on the crystal's structure and ground state.", "In our tests on five chlorides and bromides, the gap in r²SCAN with a U was up to 1.5 eV too narrow.", "r²SCAN+U can choose the wrong magnetic order, or give one to a crystal that really has none."], "caution": "The crystal's structure or ground state is in some doubt; see the notes after the results.", "values": {"anisotropy_constant_MJ_per_m3": 0.0023, "anisotropy_energy_meV_per_magnetic_atom": 0.005, "easy_axis": "[110]", "hard_axis": "[0.85 −0.85 1]", "direction_is_clear_of_the_known_error": false, "orbital_moments_μB": {"spins along [110]": {"Mn": 0.005}, "spins along [1 −1 −0.42]": {"Mn": 0.005}}}, "structure": {"cell": {"a": 7.855, "c": 19.307}, "sites": [["Na", "9d", 0.5, 0, 0.5], ["Ag", "9e", 0.5, 0, 0], ["Mn", "3a", 0, 0, 0], ["Cl", "6c", 0, 0, 0.2506], ["Cl", "18h", 0.1542, 0.8458, 0.0766]], "relaxed_in": "r²SCAN+U (U = 1.7 eV on Mn)", "starting_structure": "a calculated one from the Alexandria database"}, "ground_state": {"method": "r²SCAN+U", "program": "dft", "energy_above_hull_meV_per_atom": 8, "magnetic_order": "antiferromagnetic", "kind_of_order_is_decided_in_this_method": false}, "notes_on_the_results": {"notes": ["In the calculated order, spins are opposed in 2/3 of the Mn–Mn pairs at 7.86 Å and in 2/3 at 7.87 Å. The real crystal's pattern can be another.", "The easiest direction comes out as [110]. Spins along [1 −1 −0.42] cost 0.0050 meV per magnetic atom more, and along [0.85 −0.85 1], the hardest, 0.0186. The barrier between the first two is K = 0.0023 MJ/m³. K is less than semilocal functionals usually miss by in an insulator, so which direction is easier isn't settled. The order has less symmetry than the crystal, and this is for the domain whose spins are reversed by the shortest step along a and kept by that along [110].", "In meV per magnetic atom, the energy along [1 −1 −0.42] less that along [110] is made of +0.0028 from spin–orbit coupling in second variation and +0.0023 from the dipolar fields between the atoms (without a sample's shape). Half the change in each element's spin–orbit energy is Na +0.0000, Ag +0.0012, Mn +0.0015, Cl +0.0001. That splits what two elements cause together equally between them, and would add up to the first part if second order were exact.", "Orbital moments are means over a site's atoms, projected on orthogonalised (Löwdin) atomic orbitals, in second variation, and positive where parallel to the atom's spin.", "The dipolar part is summed over the spin density of the run without spin–orbit coupling. It leaves out each atom's field on itself, taking an atom to be all the points that lie nearest to it.", "In its projected form, r²SCAN sees the spin density only along the direction that is being tested, so a tilt of the spins away from that direction has no exchange field.", "The finest k-mesh has 144 points, with a smearing of 0.05 eV. The directions are compared by their free energies at that smearing. The PAW data and the cutoff, of 528 eV, are the defaults of the DFT code.", "The remaining notes are on the crystal's structure and ground state.", "The magnetic order is undecided, since the lowest states are too close to rank with confidence. The spins lie 7.9 Å or more apart and hardly couple, so they would be paramagnetic at all but the lowest temperatures."]}, "run_times": {"this_property": ["r²SCAN single point (30 atoms, 18 k-points, spin-polarised): 23 s on 8 vCPUs (Intel Xeon).", "NumPy and SciPy, dipolar sum over the spin density: 30 s on 8 vCPUs (Intel Xeon).", "r²SCAN single point with force-theorem magnetic anisotropy, continued from the converged state, 2 runs (30 atoms, 18 k-points, spin-polarised): 2.4 min and 5.3 min (144-point k-mesh for the non-self-consistent bands) on 8 vCPUs (Intel Xeon).", "Together these used 69 vCPU-minutes."]}}